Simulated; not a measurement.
{"formula": "NbPd6Pt2", "space_group": "C2/m", "property": "electric field gradients and quadrupole couplings", "method": {"name": "r²SCAN", "program": "our DFT code", "known_error": "These runs use's own PAW data, which differ from the ground state's."}, "notes": ["The gradients are for atoms at rest. Vzz is the tensor's principal value of largest size. A coupling is the size of eQVzz/h, for the isotope's tabulated quadrupole moment Q (Stone, IAEA, INDC(NDS)-0833, 2021). A site's number counts its element's sites in the structure's order.", "Spin–orbit coupling is left out, which can move the gradients at and beside Pt. In our tests it moved some heavy elements' by next to nothing, and Bi's in Bi₂Se₃ by over half.", "We haven't compared a gradient at Pt with measurement, so the known error doesn't cover it."], "caution": "Some of these results are doubtful; see the notes after them.", "values": {"sites": {"Nb": {"Vzz_1e21_V_per_m2": 3.01, "asymmetry": 0.43, "isotope": "93Nb", "quadrupole_coupling_size_MHz": 23.3, "highest_NQR_line_MHz": 3.83}, "Pd1": {"Vzz_1e21_V_per_m2": 4.89, "asymmetry": 0.01, "isotope": "105Pd", "quadrupole_coupling_size_MHz": 78.0, "highest_NQR_line_MHz": 23.4}, "Pd2": {"Vzz_1e21_V_per_m2": 4.26, "asymmetry": 0.24, "isotope": "105Pd", "quadrupole_coupling_size_MHz": 67.9, "highest_NQR_line_MHz": 20.1}, "Pd3": {"Vzz_1e21_V_per_m2": -5.98, "asymmetry": 0.15, "isotope": "105Pd", "quadrupole_coupling_size_MHz": 95.5, "highest_NQR_line_MHz": 28.5}, "Pt": {"Vzz_1e21_V_per_m2": -9.15, "asymmetry": 0.32, "Vzz_axis": "at 37° to its shortest bond (to Pd)"}}}, "structure": {"cell": {"a": 11.765, "b": 3.908, "c": 6.244, "beta": 108.09}, "sites": [["Nb", "2a", 0, 0, 0], ["Pd", "4i", 0.1113, 0, 0.6713], ["Pd", "4i", 0.2215, 0, 0.3308], ["Pd", "4i", 0.3361, 0, 0.9978], ["Pt", "4i", 0.4467, 0, 0.6735]], "relaxed_in": "r²SCAN", "starting_structure": "a calculated one from the Alexandria database"}, "ground_state": {"method": "r²SCAN", "program": "our DFT code", "energy_above_hull_meV_per_atom": 0, "magnetic_order": "none"}, "notes_on_the_results": {"notes": ["By Löwdin's projections in our DFT code, Pt's d orbitals hold 8.97 electrons, and dxy + dx²−y² − (dxz + dyz)/2 − dz² is −0.04, with z along the axis of Vzz. These counts move charge from anions to cations, so they compare only between sites with like neighbours, and to about 0.03 electron. A positive imbalance makes Vzz more positive, but uneven p orbitals, which aren't counted, often outweigh it.", "The gradient at Pd1, Pd2, Pd3 and Pt is what is left of large parts that cancel. In our repeats of gradients over 0.3 × 10²¹ V/m² that passed our other checks, our DFT code's and VASP's sizes differed by over a quarter at 3 of 36 sites of Pd.", "At Nb, Pd1, Pd2 and Pd3, a coarser mesh of k-points may change the gradient by up to a quarter, or by 0.04 × 10²¹ V/m² where it is small."]}, "run_times": {"this_property": ["Our DFT code, r²SCAN single point with electric field gradients (9 atoms, 3,087 k-points): 62 s on 16 vCPUs (Intel Xeon).", "Our DFT code, r²SCAN single point with electric field gradients on a coarser k-mesh as a check (9 atoms, 1,470 k-points): 97 s on 4 vCPUs (Intel Xeon).", "Our DFT code, r²SCAN single point (9 atoms, 720 k-points): 22 s on 16 vCPUs (AMD EPYC).", "Together these used 29 vCPU-minutes."]}}